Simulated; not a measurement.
{"material": "amorphous Al₅₆Zr₁₇La₁₆Ti₁₁ oxide", "nominal_atomic_percent": {"Al": 21.21, "La": 6.06, "O": 62.12, "Ti": 4.17, "Zr": 6.44}, "how_its_cells_were_made": "The learned potential PET-MAD-S 1.6 cooled 6 melts of about 102 atoms (starting temperature 3000 to 3500 K) at 66 to 78 K/ps, with its pressure corrected to DFT's, to 45% of their starting temperature, and then to 300 K in a few ps. VASP, in r²SCAN+rVV10 without spin, then relaxed each glass's atoms and volume at 0 K. Springs kept the hot anions from pairing. So fast a quench leaves more disorder than a real glass has, and the composition may really crystallise or unmix.", "cell": "Number 2 of 6. One cell's values scatter about the glass's.", "atoms_in_the_cell": {"Al": 21, "La": 7, "O": 62, "Ti": 4, "Zr": 6}, "structure": {"method": "A learned potential's quench, last relaxed in r²SCAN+rVV10 by our DFT code.", "cubic_cell_side_angstrom": 10.787, "positions_angstrom": {"Al": [[1.52, 5.52, 10.67], [8.1, 9.81, 2.05], [5.73, 5.86, 7.81], [1.99, 6.43, 5.11], [9.16, 2.3, 9.29], [2.37, 1.79, 2.36], [8.19, 10.77, 8.2], [6.03, 8.36, 2.24], [8.93, 7.39, 3.45], [8.82, 1.06, 4.02], [4.92, 6.2, 10.68], [6.3, 4.12, 1.63], [0.71, 7.31, 2.61], [2.45, 10.69, 0.2], [9.13, 6.05, 6.11], [0.59, 2.96, 0.06], [8.56, 5.46, 8.91], [8.42, 2.54, 1.77], [0.91, 1.28, 5.2], [2.66, 7.81, 0.94], [9.36, 5.4, 1.0]], "La": [[10.65, 4.23, 3.96], [2.95, 7.35, 7.97], [10.3, 8.08, 9.63], [0.79, 4.15, 7.66], [10.68, 9.07, 5.95], [3.28, 9.76, 4.18], [4.15, 2.77, 9.5]], "O": [[8.06, 4.35, 1.52], [8.78, 4.35, 6.01], [7.35, 1.72, 5.12], [5.45, 4.58, 0.19], [5.83, 4.9, 6.07], [2.43, 5.36, 6.45], [8.08, 6.82, 4.88], [0.83, 10.06, 10.47], [6.36, 9.94, 1.47], [10.4, 8.36, 3.62], [9.29, 9.36, 0.79], [3.8, 6.14, 4.49], [8.83, 6.31, 10.42], [1.99, 3.81, 10.11], [5.61, 5.03, 2.98], [9.56, 2.5, 0.39], [9.11, 6.7, 7.74], [4.48, 9.41, 8.35], [1.97, 0.95, 3.86], [1.27, 8.89, 8.14], [5.67, 7.36, 6.66], [1.17, 1.51, 1.0], [3.18, 6.19, 0.36], [1.15, 6.23, 9.09], [1.51, 0.14, 6.4], [6.96, 9.54, 8.92], [3.74, 3.41, 4.79], [7.4, 10.21, 6.61], [9.09, 2.7, 3.39], [0.03, 6.23, 5.59], [8.16, 1.86, 7.84], [5.13, 0.63, 10.66], [9.51, 4.01, 8.97], [7.07, 4.83, 8.3], [7.83, 10.23, 3.88], [0.58, 2.9, 5.67], [5.33, 8.21, 3.79], [2.75, 2.84, 7.51], [1.58, 5.93, 3.44], [10.18, 0.44, 4.89], [3.27, 9.07, 10.69], [5.35, 7.02, 9.21], [5.33, 2.69, 7.31], [5.27, 0.47, 3.53], [8.83, 0.7, 2.09], [0.94, 7.17, 0.78], [1.78, 3.43, 2.77], [2.73, 0.79, 9.49], [8.57, 0.67, 9.88], [4.22, 5.0, 8.19], [5.03, 10.06, 5.86], [9.85, 10.13, 8.01], [5.28, 7.64, 0.87], [9.83, 6.22, 2.5], [2.27, 8.34, 2.55], [2.14, 8.11, 5.62], [4.04, 2.63, 1.94], [6.62, 2.34, 1.69], [7.73, 8.03, 2.41], [0.15, 4.62, 0.71], [0.15, 1.83, 9.24], [3.29, 0.25, 1.74]], "Ti": [[6.47, 0.1, 4.95], [3.91, 3.84, 6.6], [5.89, 9.15, 7.25], [5.14, 1.06, 1.74]], "Zr": [[5.75, 6.38, 4.65], [10.06, 0.37, 0.41], [7.2, 3.23, 6.65], [3.45, 4.47, 3.24], [5.38, 9.41, 10.22], [1.19, 0.14, 8.37]]}}, "density": {"method": "The volume that VASP's r²SCAN+rVV10 gave after the learned potential's quench.", "known_error": "It was 4% from the measured density (root mean square) in 45 oxide glasses and dense films.", "g_per_cm3": 4.33}, "thermal_conductivity": {"method": "Calculated by the harmonic theory of Allen and Feldman, in r²SCAN+rVV10 without spin, by our plane-wave PAW DFT code. That relaxed the cell's atoms again at its volume, to 0.003 eV/Å, and found its force constants by perturbation theory, at 500 eV and Γ. They were interpolated to 4×4×4 wavevectors, with the long-ranged forces of the Born charges. A mode's diffusivity sums its couplings to the others by the heat flux, and we gave that sum's delta function a Gaussian's standard deviation of 1.3 meV, which is four spacings of the lower half of the modes. The modes have Bose–Einstein statistics, and the structure is frozen at every temperature. Anharmonicity, the long free paths of sound waves, any electrons' heat and a film's interfaces are left out.", "known_error": "It usually reads low, and it failed its check on films. For about 55 bulk oxide glasses at room temperature, it gave a median 0.8 of the measured value, and 0.65 to 1.1 for eight in ten. About a quarter of those were measured as diffusivities, which we multiplied by our own heat capacities. For 19 oxide and nitride films the median was 0.8 too, but that range was 0.5 to 1.6, and it predicted the changes between one laboratory's films no better than assuming none. In–Zn and In–Ga–Zn oxides read 0.45 to 0.75, and no oxide of Hf or Zr could be checked. Other temperatures are nearly unchecked, and the cold values can be much lower still, as Si₃N₄'s was at 100 K.", "at_300_k_w_per_m_k": 0.945, "along_x_y_and_z_at_300_k_w_per_m_k": [0.943, 0.912, 0.98], "by_temperature_w_per_m_k": {"100 K": 0.407, "150 K": 0.605, "200 K": 0.754, "250 K": 0.865, "300 K": 0.945, "400 K": 1.05, "500 K": 1.11, "600 K": 1.14}}, "dielectric_response": {"method": "Perturbation theory in r²SCAN+rVV10 by our DFT code, on a shifted 2×2×2 mesh, with the ions' part from the harmonic modes at Γ. One soft mode can dominate that part in a cell.", "known_error": "These weren't themselves checked against measurements. In 356 oxide cells both constants were a median 2% above those of a method in VASP, whose static constant erred by about 25% against measured oxides. That one was 1.6 to 1.8 times too high for five of nine films with much La or Zr, and only 0.4 to 0.6 of the four highest measured constants, those of Nb₂O₅, SrTa₂O₆, LaLuO₃ and a bismuth borate.", "electronic_dielectric_constant": 3.6, "static_dielectric_constant": 14.2, "mean_born_charges_e": {"Al": 2.84, "La": 4.02, "O": -2.17, "Ti": 4.51, "Zr": 4.8}}, "run_times": ["r²SCAN+rVV10 relaxation, perturbation theory with a field and Allen–Feldman sums in our DFT code (100 atoms): 499 s on 16 vCPUs (AMD EPYC)."]}